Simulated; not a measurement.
{"formula": "Y3FeO6", "space_group": "Cmc2_1", "property": "band gap", "method": {"name": "HSE06, without phonons or spin–orbit coupling", "program": "dft", "known_error": "In our tests on 44 magnetic insulators of 3d metals, HSE06 missed the measured gap, mostly an edge of absorption, by 0.7 eV on average, and was usually too wide."}, "notes": ["The least direct gap is taken within one spin.", "HSE06's band edges were sought on its k-mesh, at points where the ground state's bands lie at or near their edges, and where its own levels pointed to a narrower gap. So a place that symmetry doesn't fix is usually taken from those bands, and is only rough.", "Excitations within a partly filled d shell can absorb light far below this gap.", "Coordinates of k are in the reciprocal axes of the conventional cell.", "The remaining notes are on the crystal's structure and ground state.", "r²SCAN+U can choose the wrong magnetic order, or give one to a crystal that really has none."], "values": {"band_gap_eV": 4.33, "gap_type": "between opposite spins", "valence_top_at": "zone-boundary point k = (0, 1, 0)", "conduction_bottom_at": "near k = (0.48, 0.52, 0.39)", "least_direct_gap_eV": 4.52, "least_direct_gap_at": "near k = (0.16, 1, 0)", "sizes_of_the_largest_moments_within_atomic_spheres_μB": {"Fe": 3.77, "O": 0.18}}, "structure": {"cell": {"a": 8.841, "b": 11.089, "c": 5.436}, "sites": [["Y", "4a", 0, 0.1024, 0], ["Y", "8b", 0.1932, 0.3946, 0.0464], ["Fe", "4a", 0, 0.3077, 0.5762], ["O", "4a", 0, 0.2839, 0.233], ["O", "4a", 0, 0.4611, 0.733], ["O", "8b", 0.1582, 0.236, 0.758], ["O", "8b", 0.1607, 0.0166, 0.2734]], "relaxed_in": "r²SCAN+U (U = 2.5 eV on Fe)", "starting_structure": "a calculated one from the Alexandria database"}, "ground_state": {"method": "r²SCAN+U", "program": "dft", "energy_above_hull_meV_per_atom": 16, "band_gap_eV": 3.18, "magnetic_order": "ferromagnetic"}, "notes_on_the_results": {"notes": ["The valence top is in the majority spin, and the conduction bottom in the other."]}, "run_times": {"this_property": ["HSE06 single point with band energies (20 atoms, 36 k-points, bands at 7 k-points, spin-polarised): 1.9 min on 16 vCPUs (AMD EPYC)."]}}